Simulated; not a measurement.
{"series": "Responses to fields and strains: AlN with 8 Ca on cation sites and 8 Zr on cation sites, in a cell of 48 formula units, as a film", "what_changes": "the strain", "about": "These values are gathered from the members' own records, and the series may have further members that aren't given here. A pair of members is compared in the methods that have both. The methods disagree on it if two put it in opposite orders, each by more than any stated margin, and it's otherwise too close to tell if one is within that margin. Signs are counted likewise. A percentage is null where the mean size is within the margin. Agreement between methods doesn't show that they're right.", "quantities": [{"quantity": "the wurtzite phase's static permittivity along c", "methods_and_checks": ["DFT, for one domain at 0 K, from structures that the learned potential PET-MAD proposed. Each functional has its own relaxations. Against measurements, the static permittivity of stress-free cells in r²SCAN+rVV10 had errors of −35 to +15% (9 values) in AlN and its alloys."], "members": [{"member": "-3%", "r²SCAN+rVV10": 11.97, "r²SCAN": 12.05, "PBEsol": 12.69, "LDA": 12.42}, {"member": "-2%", "r²SCAN+rVV10": 12.36, "r²SCAN": 12.49, "PBEsol": 13.08, "LDA": 12.77}, {"member": "-1%", "r²SCAN+rVV10": 12.88, "r²SCAN": 13.11, "PBEsol": 13.6, "LDA": 13.26}, {"member": "0%", "r²SCAN+rVV10": 13.37, "r²SCAN": 13.72, "PBEsol": 14.15, "LDA": 13.76}, {"member": "1%", "r²SCAN+rVV10": 13.71, "r²SCAN": 14.03, "PBEsol": 14.61, "LDA": 14.22}, {"member": "2%", "r²SCAN+rVV10": 13.97, "r²SCAN": 14.16, "PBEsol": 15.04, "LDA": 14.72}, {"member": "3%", "r²SCAN+rVV10": 14.3, "r²SCAN": 14.36, "PBEsol": 15.59, "LDA": 15.4}], "agreement": {"margin": 0.05, "all methods": {"on_each_member's_sign": {"agree": 7, "disagree": 0}, "on_each_pair's_order": {"agree": 21, "disagree": 0}}, "r²SCAN against r²SCAN+rVV10": {"on_each_member's_sign": {"agree": 7, "disagree": 0}, "on_each_pair's_order": {"agree": 21, "disagree": 0}, "mean_difference": 0.194, "mean_absolute_difference_as_percent_of_the_mean_size": 1.5, "mean_absolute_difference_in_changes_between_members_as_percent_of_their_mean_size": 13.1}, "PBEsol against r²SCAN+rVV10": {"on_each_member's_sign": {"agree": 7, "disagree": 0}, "on_each_pair's_order": {"agree": 21, "disagree": 0}, "mean_difference": 0.886, "mean_absolute_difference_as_percent_of_the_mean_size": 6.7, "mean_absolute_difference_in_changes_between_members_as_percent_of_their_mean_size": 23.5}, "LDA against r²SCAN+rVV10": {"on_each_member's_sign": {"agree": 7, "disagree": 0}, "on_each_pair's_order": {"agree": 21, "disagree": 0}, "mean_difference": 0.57, "mean_absolute_difference_as_percent_of_the_mean_size": 4.3, "mean_absolute_difference_in_changes_between_members_as_percent_of_their_mean_size": 27.0}}}, {"quantity": "the wurtzite phase's e33, in C/m²", "methods_and_checks": ["DFT, for one domain at 0 K, from structures that the learned potential PET-MAD proposed. Each functional has its own relaxations. Against measurements, the constants e of stress-free cells in r²SCAN+rVV10 had errors of −13 to +24% (14 values) in AlN and its alloys."], "members": [{"member": "-3%", "r²SCAN+rVV10": 1.1, "r²SCAN": 1.01, "PBEsol": 1.15, "LDA": 1.26}, {"member": "-2%", "r²SCAN+rVV10": 1.36, "r²SCAN": 1.27, "PBEsol": 1.43, "LDA": 1.56}, {"member": "-1%", "r²SCAN+rVV10": 1.6, "r²SCAN": 1.49, "PBEsol": 1.69, "LDA": 1.83}, {"member": "0%", "r²SCAN+rVV10": 1.8, "r²SCAN": 1.67, "PBEsol": 1.93, "LDA": 2.08}, {"member": "1%", "r²SCAN+rVV10": 2.01, "r²SCAN": 1.88, "PBEsol": 2.17, "LDA": 2.34}, {"member": "2%", "r²SCAN+rVV10": 2.26, "r²SCAN": 2.14, "PBEsol": 2.46, "LDA": 2.64}, {"member": "3%", "r²SCAN+rVV10": 2.55, "r²SCAN": 2.42, "PBEsol": 2.8, "LDA": 3.0}], "agreement": {"margin": 0.015, "all methods": {"on_each_member's_sign": {"agree": 7, "disagree": 0}, "on_each_pair's_order": {"agree": 21, "disagree": 0}}, "r²SCAN against r²SCAN+rVV10": {"on_each_member's_sign": {"agree": 7, "disagree": 0}, "on_each_pair's_order": {"agree": 21, "disagree": 0}, "mean_difference": -0.114, "mean_absolute_difference_as_percent_of_the_mean_size": 6.3, "mean_absolute_difference_in_changes_between_members_as_percent_of_their_mean_size": 3.4}, "PBEsol against r²SCAN+rVV10": {"on_each_member's_sign": {"agree": 7, "disagree": 0}, "on_each_pair's_order": {"agree": 21, "disagree": 0}, "mean_difference": 0.136, "mean_absolute_difference_as_percent_of_the_mean_size": 7.5, "mean_absolute_difference_in_changes_between_members_as_percent_of_their_mean_size": 14.2}, "LDA against r²SCAN+rVV10": {"on_each_member's_sign": {"agree": 7, "disagree": 0}, "on_each_pair's_order": {"agree": 21, "disagree": 0}, "mean_difference": 0.29, "mean_absolute_difference_as_percent_of_the_mean_size": 16.0, "mean_absolute_difference_in_changes_between_members_as_percent_of_their_mean_size": 20.3}}}, {"quantity": "the wurtzite phase's d33 with its plane clamped, in pm/V", "methods_and_checks": ["DFT, for one domain at 0 K, from structures that the learned potential PET-MAD proposed. Each functional has its own relaxations. Against measurements, the constants d of stress-free cells in r²SCAN+rVV10 had errors of −22 to +28% (9 values) in AlN and its alloys."], "members": [{"member": "-3%", "r²SCAN+rVV10": 3.86, "r²SCAN": 3.58, "PBEsol": 4.32, "LDA": 4.54}, {"member": "-2%", "r²SCAN+rVV10": 5.25, "r²SCAN": 4.89, "PBEsol": 5.91, "LDA": 6.21}, {"member": "-1%", "r²SCAN+rVV10": 6.69, "r²SCAN": 6.23, "PBEsol": 7.67, "LDA": 8.06}, {"member": "0%", "r²SCAN+rVV10": 8.17, "r²SCAN": 7.58, "PBEsol": 9.6, "LDA": 10.07}, {"member": "1%", "r²SCAN+rVV10": 9.92, "r²SCAN": 9.24, "PBEsol": 11.91, "LDA": 12.47}, {"member": "2%", "r²SCAN+rVV10": 12.12, "r²SCAN": 11.38, "PBEsol": 14.89, "LDA": 15.57}, {"member": "3%", "r²SCAN+rVV10": 14.88, "r²SCAN": 14.0, "PBEsol": 18.9, "LDA": 19.74}], "agreement": {"margin": 0.05, "all methods": {"on_each_member's_sign": {"agree": 7, "disagree": 0}, "on_each_pair's_order": {"agree": 21, "disagree": 0}}, "r²SCAN against r²SCAN+rVV10": {"on_each_member's_sign": {"agree": 7, "disagree": 0}, "on_each_pair's_order": {"agree": 21, "disagree": 0}, "mean_difference": -0.57, "mean_absolute_difference_as_percent_of_the_mean_size": 6.6, "mean_absolute_difference_in_changes_between_members_as_percent_of_their_mean_size": 5.6}, "PBEsol against r²SCAN+rVV10": {"on_each_member's_sign": {"agree": 7, "disagree": 0}, "on_each_pair's_order": {"agree": 21, "disagree": 0}, "mean_difference": 1.76, "mean_absolute_difference_as_percent_of_the_mean_size": 20.2, "mean_absolute_difference_in_changes_between_members_as_percent_of_their_mean_size": 31.8}, "LDA against r²SCAN+rVV10": {"on_each_member's_sign": {"agree": 7, "disagree": 0}, "on_each_pair's_order": {"agree": 21, "disagree": 0}, "mean_difference": 2.25, "mean_absolute_difference_as_percent_of_the_mean_size": 25.9, "mean_absolute_difference_in_changes_between_members_as_percent_of_their_mean_size": 37.4}}}, {"quantity": "the wurtzite phase's thickness coupling kt², in %", "methods_and_checks": ["DFT, for one domain at 0 K, from structures that the learned potential PET-MAD proposed. Each functional has its own relaxations. Against measurements, the coupling of stress-free cells in r²SCAN+rVV10 had errors of −4 to +94% (7 values) in AlN and its alloys."], "members": [{"member": "-3%", "r²SCAN+rVV10": 3.8, "r²SCAN": 3.3, "PBEsol": 4.2, "LDA": 4.9}, {"member": "-2%", "r²SCAN+rVV10": 6.1, "r²SCAN": 5.3, "PBEsol": 6.8, "LDA": 7.9}, {"member": "-1%", "r²SCAN+rVV10": 8.6, "r²SCAN": 7.4, "PBEsol": 9.7, "LDA": 11.2}, {"member": "0%", "r²SCAN+rVV10": 11.0, "r²SCAN": 9.4, "PBEsol": 12.9, "LDA": 14.7}, {"member": "1%", "r²SCAN+rVV10": 14.1, "r²SCAN": 12.2, "PBEsol": 16.7, "LDA": 18.8}, {"member": "2%", "r²SCAN+rVV10": 18.2, "r²SCAN": 16.2, "PBEsol": 21.6, "LDA": 24.0}, {"member": "3%", "r²SCAN+rVV10": 23.1, "r²SCAN": 21.0, "PBEsol": 27.7, "LDA": 30.3}], "agreement": {"margin": 0.15, "all methods": {"on_each_member's_sign": {"agree": 7, "disagree": 0}, "on_each_pair's_order": {"agree": 21, "disagree": 0}}, "r²SCAN against r²SCAN+rVV10": {"on_each_member's_sign": {"agree": 7, "disagree": 0}, "on_each_pair's_order": {"agree": 21, "disagree": 0}, "mean_difference": -1.44, "mean_absolute_difference_as_percent_of_the_mean_size": 11.9, "mean_absolute_difference_in_changes_between_members_as_percent_of_their_mean_size": 9.0}, "PBEsol against r²SCAN+rVV10": {"on_each_member's_sign": {"agree": 7, "disagree": 0}, "on_each_pair's_order": {"agree": 21, "disagree": 0}, "mean_difference": 2.1, "mean_absolute_difference_as_percent_of_the_mean_size": 17.3, "mean_absolute_difference_in_changes_between_members_as_percent_of_their_mean_size": 22.3}, "LDA against r²SCAN+rVV10": {"on_each_member's_sign": {"agree": 7, "disagree": 0}, "on_each_pair's_order": {"agree": 21, "disagree": 0}, "mean_difference": 3.84, "mean_absolute_difference_as_percent_of_the_mean_size": 31.7, "mean_absolute_difference_in_changes_between_members_as_percent_of_their_mean_size": 32.4}}}, {"quantity": "the wurtzite phase's C33, in GPa", "methods_and_checks": ["DFT, for one domain at 0 K, from structures that the learned potential PET-MAD proposed. Each functional has its own relaxations. Against measurements, the stiffness of stress-free cells in r²SCAN+rVV10 had errors of −16 to +14% (19 values) in AlN and its alloys."], "members": [{"member": "-3%", "r²SCAN+rVV10": 284.0, "r²SCAN": 283.0, "PBEsol": 266.0, "LDA": 277.0}, {"member": "-2%", "r²SCAN+rVV10": 260.0, "r²SCAN": 260.0, "PBEsol": 242.0, "LDA": 251.0}, {"member": "-1%", "r²SCAN+rVV10": 239.0, "r²SCAN": 239.0, "PBEsol": 220.0, "LDA": 227.0}, {"member": "0%", "r²SCAN+rVV10": 220.0, "r²SCAN": 220.0, "PBEsol": 201.0, "LDA": 207.0}, {"member": "1%", "r²SCAN+rVV10": 203.0, "r²SCAN": 203.0, "PBEsol": 183.0, "LDA": 188.0}, {"member": "2%", "r²SCAN+rVV10": 187.0, "r²SCAN": 188.0, "PBEsol": 165.0, "LDA": 170.0}, {"member": "3%", "r²SCAN+rVV10": 171.0, "r²SCAN": 173.0, "PBEsol": 148.0, "LDA": 152.0}], "agreement": {"margin": 1.5, "all methods": {"on_each_member's_sign": {"agree": 7, "disagree": 0}, "on_each_pair's_order": {"agree": 21, "disagree": 0}}, "r²SCAN against r²SCAN+rVV10": {"on_each_member's_sign": {"agree": 7, "disagree": 0}, "on_each_pair's_order": {"agree": 21, "disagree": 0}, "mean_difference": 0.286, "mean_absolute_difference_as_percent_of_the_mean_size": 0.3, "mean_absolute_difference_in_changes_between_members_as_percent_of_their_mean_size": 2.1}, "PBEsol against r²SCAN+rVV10": {"on_each_member's_sign": {"agree": 7, "disagree": 0}, "on_each_pair's_order": {"agree": 21, "disagree": 0}, "mean_difference": -19.9, "mean_absolute_difference_as_percent_of_the_mean_size": 8.9, "mean_absolute_difference_in_changes_between_members_as_percent_of_their_mean_size": 4.6}, "LDA against r²SCAN+rVV10": {"on_each_member's_sign": {"agree": 7, "disagree": 0}, "on_each_pair's_order": {"agree": 21, "disagree": 0}, "mean_difference": -13.1, "mean_absolute_difference_as_percent_of_the_mean_size": 5.9, "mean_absolute_difference_in_changes_between_members_as_percent_of_their_mean_size": 10.6}}}]}